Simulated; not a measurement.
{"material": "amorphous Hf₂Si₂O₅N₂", "defect": "Mo in place of Hf", "method": "These results are calculated by density functional theory, in the hybrid HSE06 unless a key names another functional. The film is modelled by 6 periodic cells, with no surface, which were chosen from 12 for a low energy, a wide gap and few dangling bonds. First the learned potential PET-MAD-S 1.6 quenched them from the melt at about 70 K/ps, with springs to keep hot anions from pairing. r²SCAN then aged each by keeping whichever of over 100 local disturbances lowered it, and r²SCAN+rVV10 relaxed it to zero stress. Plain r²SCAN then relaxed its atoms once more. Each site is a random Hf atom of a cell. The film only relaxes about the defect, and isn't melted or annealed with it, so an impurity that was there during growth may be bonded otherwise. Our plane-wave PAW DFT code relaxed each charge at fixed volume and spin, first in r²SCAN (500 eV) from distorted starts and from the neighbouring charges' structures, and then in HSE06 (450 eV) from the best of those, at Γ. Spin–orbit coupling and zero-point motion are left out. Charged cells have Kumagai and Oba's correction, and vertical levels that of Gake et al., both in our own code, with the film's dielectric constants from perturbation theory in r²SCAN, at Γ in one to three of its cells.", "known_error": "In our tests, mostly on vacancies, H and main-group guests in oxides and nitrides, a site's thermodynamic level in HSE06 moved by 0.05 eV in VASP at the same structures (root mean square), by 0.2 in a cell four times as large, and by 0.2 with 60% more starts, which moved a mean of six sites by 0.1. Most hardly moved, and a few by 1 eV or more. Those starts moved HSE06's vertical levels by 0.4 eV, and formation energies in both HSE06 and r²SCAN by 0.2, apart from two sites in Si₃N₄. Where we compared them, HSE06's gaps of such cells lay from about 1.5 eV under measured ones (SiO₂ and AlN) to about 1 over (Nb₂O₅), so whether a level near an edge is in a real film's gap isn't settled.", "check_against_measurements": "We found no measured level of an identified defect in an amorphous nitride. In HSE06, eleven vertical levels in amorphous oxides were 0.9 eV from measured absorption, photoemission and detrapping energies (root mean square), which misses our bar of 0.6, though an absorption also has the attraction that these leave out. The error in a change was 1.2 eV, against 2.1 for predicting none. HSE06's thermodynamic levels in two silicate glasses failed against redox potentials in melts: under 80% of pairs were in order, and changes were worse than predicting none. A melt compensates each charge and these cells don't, and the errors follow the defect's charge, by about 1 eV for each unit.", "definitions": "A level is the Fermi level at which two relaxed charges are equal in energy, whatever barrier lies between them. A vertical level keeps the atoms of its first charge, and has no attraction between electron and hole. Each method's edges are its own highest filled and lowest empty levels of the same cell with nothing added. They can be tail states, and they and the film's own traps can lie on the miscoordinated atoms that a fast quench leaves. U is the level at which a charge gains an electron less that at which it loses one. It is given only at sites where every carrier is on or beside the defect, and the spin on the Mo changes in both steps with no bond between anions made or broken, so its mean needn't be the difference of the mean levels. A carrier counts as spread if under about half of it lies in a sphere of 15 atoms' volume. So small a cell can't hold a shallow, hydrogen-like state. A state with no unpaired electron is spin-restricted. Each method has its own state of each charge, which is the lowest that it found, except that one with a spread carrier has to be 0.7 eV lower to count, and one with a carrier trapped elsewhere 0.5 eV. Charges that weren't tried can be lower, as the film itself can trap further carriers. A bond is any contact within 0.45 Å of the covalent radii's sum that no third atom bridges at over 80°. Formation energies have the Fermi level at the method's own valence edge, and exchange atoms with bcc Mo and hcp Hf. They leave out what the glass itself gained, where undoing the defect shows a gain. If the Mo held all the change, its formal valence would be the charge plus 4. An atom's spin or share is that in its Voronoi cell.", "charges_tried": ["+2", "+1", "0", "−1"], "site": "3 of 6", "place_angstrom": [4.96, 10.08, 8.61], "bonds_of_the_Hf_that_was_there_in_r2scan": "O at 1.96, O at 1.99, N at 2.10, O at 2.11, O at 2.19, N at 2.33 Å", "the_host_cells_atoms_by_number_of_bonds_in_r2scan": {"Hf": {"5": 3, "6": 10, "7": 6, "8": 1}, "N": {"3": 8, "4": 12}, "O": {"2": 19, "3": 29, "4": 2}, "Si": {"4": 20}}, "structure_before_relaxing_made_from_the_r2scan_host": {"lattice_angstrom": [[11.173, -0.176, -0.069], [-0.179, 10.905, -0.076], [-0.07, -0.076, 11.481]], "positions_angstrom": {"Hf1": [9.82, 8.28, 0.69], "Hf2": [6.39, 10.63, 3.7], "Hf3": [3.21, 0.43, 2.74], "Hf4": [1.34, 8.07, 3.59], "Hf5": [1.79, 8.19, 10.33], "Hf6": [5.56, 7.29, 6.98], "Hf7": [5.02, 3.92, 2.46], "Hf8": [0.6, 6.17, 7.95], "Hf9": [10.5, 5.46, 2.31], "Hf10": [8.42, 5.91, 7.16], "Hf11": [3.77, 10.14, 5.66], "Hf12": [1.84, 3.45, 2.27], "Hf13": [9.34, 8.34, 8.86], "Hf14": [0.58, 10.73, 4.97], "Hf15": [7.4, 6.37, 3.82], "Hf16": [9.96, 3.58, 8.81], "Hf17": [3.8, 6.68, 1.12], "Hf18": [6.39, 7.44, 10.22], "Hf19": [0.14, 4.32, 5.33], "N20": [3.0, 10.17, 9.88], "N21": [1.26, 10.11, 2.89], "N22": [10.41, 0.23, 6.31], "N23": [4.33, 10.01, 3.67], "N24": [6.77, 5.69, 5.77], "N25": [5.77, 7.52, 0.62], "N26": [3.21, 7.57, 2.92], "N27": [-0.15, 3.75, 3.24], "N28": [8.05, 8.77, 10.76], "N29": [10.16, 4.67, 6.95], "N30": [0.41, 4.94, 9.56], "N31": [5.6, 9.84, 10.6], "N32": [5.9, 3.23, 7.0], "N33": [0.13, 6.4, 4.53], "N34": [2.65, 0.86, 4.87], "N35": [6.21, 8.26, 3.45], "N36": [6.58, 3.26, 1.05], "N37": [10.32, 7.41, 7.2], "N38": [2.17, 6.42, 11.23], "N39": [5.38, 3.5, 9.83], "O40": [4.33, 7.89, 5.35], "O41": [5.39, 3.59, 4.41], "O42": [4.85, 5.0, 0.46], "O43": [5.8, 5.7, 2.91], "O44": [6.05, 0.85, 8.27], "O45": [3.55, 0.02, 7.58], "O46": [10.53, 1.79, 8.65], "O47": [4.35, 5.33, 6.32], "O48": [3.27, 4.53, 8.61], "O49": [7.12, 5.39, 10.91], "O50": [9.33, 2.32, 4.76], "O51": [8.28, 7.71, 2.04], "O52": [7.72, 0.86, 0.13], "O53": [3.26, 2.95, 6.56], "O54": [5.73, 0.74, 5.55], "O55": [3.17, 4.92, 2.18], "O56": [9.19, 3.77, 10.67], "O57": [1.89, 7.54, 8.53], "O58": [3.61, 2.39, 2.49], "O59": [2.57, 3.73, 10.94], "O60": [8.31, -0.14, 4.65], "O61": [9.6, 10.22, 8.66], "O62": [3.36, 8.66, 0.29], "O63": [2.17, 3.65, 4.31], "O64": [8.97, 2.17, 2.0], "O65": [6.62, 1.28, 2.65], "O66": [8.96, 6.23, 9.4], "O67": [0.69, 4.64, 0.92], "O68": [8.75, 5.17, 3.04], "O69": [10.76, 0.79, 3.36], "O70": [9.62, 6.13, 0.47], "O71": [10.89, 8.16, 10.39], "O72": [1.35, 1.44, 1.63], "O73": [0.79, 2.49, 5.97], "O74": [1.96, 9.22, 5.37], "O75": [1.73, 5.15, 6.59], "O76": [4.94, 7.91, 8.85], "O77": [6.12, 5.7, 8.39], "O78": [7.99, 1.48, 6.75], "O79": [5.44, 9.36, 6.83], "O80": [8.77, 7.02, 5.28], "O81": [7.54, 7.78, 7.85], "O82": [10.33, 10.18, 1.06], "O83": [6.92, 9.84, 1.54], "O84": [10.72, 8.76, 4.64], "O85": [3.07, 1.92, 9.27], "O86": [7.95, 4.03, 8.35], "O87": [1.12, 0.15, 8.35], "O88": [0.06, 7.61, 2.02], "O89": [4.17, 0.23, 1.01], "Si90": [2.61, 0.43, 8.86], "Si91": [5.66, 4.38, 5.75], "Si92": [6.31, 4.06, 8.46], "Si93": [2.3, 2.42, 5.38], "Si94": [6.02, 4.16, 11.29], "Si95": [10.72, 0.36, 7.96], "Si96": [0.38, 0.22, 2.14], "Si97": [9.03, 0.92, 5.64], "Si98": [1.39, 4.95, 10.96], "Si99": [10.34, 7.39, 5.42], "Si100": [8.78, 5.3, 10.76], "Si101": [3.14, 4.48, 7.02], "Si102": [9.96, 2.28, 3.25], "Si103": [7.15, 10.2, -0.09], "Si104": [4.07, 10.05, -0.21], "Si105": [6.72, 8.21, 1.81], "Si106": [4.5, 8.25, 3.76], "Si107": [7.47, 1.9, 1.4], "Si108": [3.61, 3.38, 9.73], "Si109": [6.37, 1.56, 6.84], "Mo110": [4.96, 10.08, 8.61]}}, "gap_in_hse06_ev": 4.3, "gap_in_r2scan_ev": 3.34, "levels": [{"charges": "+2/+1", "above_valence_edge_in_hse06_ev": 0.83, "below_conduction_edge_in_hse06_ev": 3.47, "above_valence_edge_in_r2scan_ev": 0.47}, {"charges": "+1/0", "above_valence_edge_in_hse06_ev": 1.86, "below_conduction_edge_in_hse06_ev": 2.44, "above_valence_edge_in_r2scan_ev": 1.37}, {"charges": "0/−1", "above_valence_edge_in_hse06_ev": 2.99, "below_conduction_edge_in_hse06_ev": 1.31, "above_valence_edge_in_r2scan_ev": 2.41}], "vertical_levels": [{"from_charge": "+2", "to_charge": "+1", "above_valence_edge_in_hse06_ev": 1.69, "below_conduction_edge_in_hse06_ev": 2.61}, {"from_charge": "+1", "to_charge": "+2", "above_valence_edge_in_hse06_ev": -0.01, "below_conduction_edge_in_hse06_ev": 4.31, "notes_on_hse06": ["Here it lies within the valence band."]}, {"from_charge": "+1", "to_charge": "0", "above_valence_edge_in_hse06_ev": 3.0, "below_conduction_edge_in_hse06_ev": 1.31}, {"from_charge": "0", "to_charge": "+1", "above_valence_edge_in_hse06_ev": 0.77, "below_conduction_edge_in_hse06_ev": 3.53}, {"from_charge": "0", "to_charge": "−1", "above_valence_edge_in_hse06_ev": 4.01, "below_conduction_edge_in_hse06_ev": 0.3}, {"from_charge": "−1", "to_charge": "0", "above_valence_edge_in_hse06_ev": 1.96, "below_conduction_edge_in_hse06_ev": 2.35}], "u_by_charge_in_hse06_ev": {"+1": 1.03, "0": 1.13}, "states_in_hse06": [{"charge": "+2", "unpaired_electrons": 0, "lowest_of_the_charges_tried_at_fermi_levels": "below 0.83 eV", "formation_energy_in_r2scan_ev": 3.33, "correction_included_in_hse06_ev": 0.36, "bonds_of_the_added_Mo": "O at 1.84, O at 1.84, N at 1.90, O at 2.01, O at 2.06, N at 2.07 Å", "other_minima": [{"uncorrected_energy_over_this_in_hse06_ev": 0.31, "unpaired_electrons": 2, "carriers": "some trapped elsewhere in the film"}], "unpaired_electrons_tried_in_either_method": [0, 2], "starts": {"HSE06": 2, "r²SCAN": 14}, "largest_force_ev_per_angstrom": 0.038, "relaxed_positions_of_atoms_that_moved_over_0.15_angstrom": {"Hf18": [6.57, 7.24, 10.14], "N20": [3.14, 10.17, 9.74], "N25": [5.78, 7.55, 0.47], "N31": [5.56, 10.12, 10.48], "O40": [4.5, 7.98, 5.36], "O44": [6.03, 0.68, 8.29], "O45": [3.68, 0.1, 7.6], "O66": [8.77, 6.34, 9.51], "O76": [5.1, 8.09, 8.96], "O77": [5.95, 5.72, 8.49], "O79": [5.33, 9.4, 7.03]}}, {"charge": "+1", "unpaired_electrons": 1, "carriers": "on or beside the defect", "lowest_of_the_charges_tried_at_fermi_levels": "above 0.83 eV and below 1.86 eV", "formation_energy_in_r2scan_ev": 3.81, "correction_included_in_hse06_ev": 0.03, "bonds_of_the_added_Mo": "O at 1.88, O at 1.90, N at 1.98, O at 2.05, O at 2.06, N at 2.11 Å", "atoms_with_most_spin": [{"atom": "Mo110", "spin": 0.79}], "unpaired_electrons_tried_in_either_method": [1], "starts": {"HSE06": 1, "r²SCAN": 7}, "largest_force_ev_per_angstrom": 0.019, "relaxed_positions_of_atoms_that_moved_over_0.15_angstrom": {"Hf18": [6.51, 7.32, 10.16], "N20": [3.11, 10.17, 9.75], "N31": [5.57, 10.03, 10.51], "O45": [3.69, 0.15, 7.58], "O66": [8.82, 6.32, 9.47], "O76": [5.04, 8.02, 8.91], "O77": [5.99, 5.71, 8.47], "O79": [5.35, 9.33, 6.98]}}, {"charge": "0", "unpaired_electrons": 2, "carriers": "on or beside the defect", "lowest_of_the_charges_tried_at_fermi_levels": "above 1.86 eV and below 2.99 eV", "formation_energy_in_r2scan_ev": 5.18, "bonds_of_the_added_Mo": "O at 1.91, O at 1.93, N at 2.04, O at 2.15, N at 2.19, O at 2.20 Å", "atoms_with_most_spin": [{"atom": "Mo110", "spin": 1.53}, {"atom": "O44", "spin": 0.1, "from_the_added_atom_angstrom": 1.9, "bonds": "Si at 1.63, Mo at 1.93 Å"}], "unpaired_electrons_tried_in_either_method": [0, 2], "starts": {"HSE06": 1, "r²SCAN": 10}, "largest_force_ev_per_angstrom": 0.038}, {"charge": "−1", "unpaired_electrons": 3, "carriers": "on or beside the defect", "lowest_of_the_charges_tried_at_fermi_levels": "above 2.99 eV", "formation_energy_in_r2scan_ev": 7.59, "correction_included_in_hse06_ev": 0.24, "bonds_of_the_added_Mo": "O at 2.00, O at 2.02, N at 2.10, O at 2.19, O at 2.19, N at 2.32 Å", "atoms_with_most_spin": [{"atom": "Mo110", "spin": 2.28}, {"atom": "O44", "spin": 0.14, "from_the_added_atom_angstrom": 2.0, "bonds": "Si at 1.59, Mo at 2.00 Å"}, {"atom": "O79", "spin": 0.11, "from_the_added_atom_angstrom": 2.0, "bonds": "Mo at 2.02, Hf at 2.05, Hf at 2.18 Å"}], "other_minima": [{"uncorrected_energy_over_this_in_hse06_ev": 0.08, "unpaired_electrons": 3}, {"uncorrected_energy_over_this_in_hse06_ev": 0.38, "unpaired_electrons": 1}], "unpaired_electrons_tried_in_either_method": [1, 3], "starts": {"HSE06": 3, "r²SCAN": 13}, "largest_force_ev_per_angstrom": 0.035, "relaxed_positions_of_atoms_that_moved_over_0.15_angstrom": {"Hf18": [6.32, 7.57, 10.2], "O44": [5.89, 0.89, 8.25]}}]}